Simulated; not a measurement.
{"formula": "Sc2CrRu5B2", "space_group": "P4/mbm", "property": "Mössbauer parameters", "of": {"nucleus": "99Ru"}, "method": {"name": "r²SCAN", "program": "dft", "known_error": "In our tests its isomer shifts missed 11 measured ones by 0.06 mm/s on average, of a range of 1.9."}, "notes": ["The parameters are for atoms at rest. Velocities are for the γ ray of 89.4 keV. The coupling is eQVzz, for the excited level's tabulated quadrupole moment Q of +231 mb (Stone, IAEA, INDC(NDS)-0833, 2021). A site's number counts its element's sites in the structure's order.", "The isomer shift is against Ru metal, from the density at the nucleus by a straight line that is fitted to the measured shifts of 11 sites. Four of those are complex ions, which we calculated in salts of our own choice. We haven't compared this nucleus's calculated couplings with measured ones."], "values": {"sites": {"Ru1": {"isomer_shift_mm_per_s": -0.1, "quadrupole_coupling_mm_per_s": -0.51, "Vzz_1e21_V_per_m2": -6.56, "asymmetry": 0.72, "Vzz_axis": "at right angles to c"}, "Ru2": {"isomer_shift_mm_per_s": -0.09, "quadrupole_coupling_mm_per_s": -0.25, "Vzz_1e21_V_per_m2": -3.17, "asymmetry": 0.02, "Vzz_axis": "at right angles to c"}}, "mean_isomer_shift_mm_per_s": -0.09}, "structure": {"cell": {"a": 9.265, "c": 2.989}, "sites": [["Sc", "4g", 0.1742, 0.6742, 0], ["Cr", "2a", 0, 0, 0], ["Ru", "2c", 0, 0.5, 0.5], ["Ru", "8j", 0.0702, 0.2102, 0.5], ["B", "4g", 0.3765, 0.8765, 0]], "relaxed_in": "r²SCAN", "starting_structure": "a calculated one from the Alexandria database"}, "ground_state": {"method": "r²SCAN", "program": "dft", "energy_above_hull_meV_per_atom": 0, "magnetic_order": "none"}, "notes_on_the_results": {"notes": ["By Löwdin's projections, Ru1's d orbitals hold 7.31 electrons, and dxy + dx²−y² − (dxz + dyz)/2 − dz² is +0.25, with z along the axis of Vzz; Ru2's d orbitals hold 7.31 electrons, and dxy + dx²−y² − (dxz + dyz)/2 − dz² is +0.16, with z along the axis of Vzz. These counts move charge from anions to cations, so they compare only between sites with like neighbours, and to about 0.03 electron. A positive imbalance makes Vzz more positive, but uneven p orbitals, which aren't counted, often outweigh it."]}, "run_times": {"this_property": ["r²SCAN single point with electric field gradients, 2 runs (20 atoms): 20 s (352 k-points) and 29 s (700 k-points) on 16 vCPUs (AMD EPYC).", "r²SCAN single point (20 atoms, 352 k-points): 25 s on 16 vCPUs (AMD EPYC).", "Together these used 20 vCPU-minutes."]}}